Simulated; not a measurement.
{"property": "binding energies and charge levels of a defect pair", "host": "β-Si₃N₄", "formula": "Si3N4", "space_group": "P6_3/m", "defect": "Si on a site of N next to an interstitial H", "symbol": "Si_N–H_i", "method": "The defects' values and the gaps are calculated by DFT, and not measured. The main ones are the hybrid HSE06's, with PBE0's and r²SCAN's beside them where those were obtained. The program is the DFT code, a plane-wave PAW code, at 420 eV, with one mean-value k-point in each supercell. In every functional the cell is held at r²SCAN's lattice, and the host's sites and the distances between them are r²SCAN's. At each charge r²SCAN relaxed many starts in the small cell (sites, bonds made or broken, spins and random moves), and the best of those in the main cell. HSE06 then relaxed the best few at the charges that might be stable, with further starts where a carrier might settle on one atom. PBE0, whose gap is wider, relaxed HSE06's lowest states again. Charged cells have Kumagai and Oba's correction (Phys. Rev. B 89, 195205), by our own code, with the static permittivity. Band edges are the perfect crystal's in the same functional, a hybrid's from a coarse mesh plus r²SCAN's change to a fine one, and they aren't shifted to the measured gap. As a check of the size, r²SCAN's lowest structures were relaxed again in the large cell. There is no spin–orbit coupling, dispersion term or vibrational energy. Each run's spin is collinear and fixed. Open shells with no net spin were tried only on dangling bonds in a covalent crystal, or where some moments had turned over by themselves. Holes on separate anions were mostly tried only with parallel spins, so their net spin is undecided.", "known_error": "Against 60 measured levels of pairs, most of them in Si and none a deep one in an oxide, this method's HSE06 missed by 0.09 eV on average and by at most 0.42, so close levels or spins may be in the wrong order, and 14 of the 60 came out metastable or at or beyond a band's edge. Against 18 measured binding energies HSE06 missed by 0.21 eV on average and by at most 0.74, nearly always binding too strongly. Other functionals' values weren't checked against measurements. Levels in wide-gap oxides and nitrides are probably less sure, since they move with the share of exact exchange. The large cell moved about 95% of r²SCAN's levels and bindings by 0.09 eV or less, though it tends to move a layered host's further. Searching 61 defects again, with three times the random moves, found a lower state in HSE06 for 5 of them, by 0.2 to 0.5 eV, and at 7 of 183 stable charges.", "definitions": "The two parts are nearest neighbours of their kinds of site, and an interstitial lies beside its partner or on an atom beside it. A binding energy is the separate parts' energy less the pair's, so it's positive where they attract. At a fixed charge the parts share it in the cheapest way that their counted states allow, which may leave a hole (h⁺) or an electron (e⁻) to the crystal. At a given Fermi level each has its own stable charge, and electrons come and go at that level. A neutral defect is the lowest of its neutral state and its charged ones with their carriers given to the crystal, at the band's edge or self-trapped. Each charge has the lowest sites, shape and spin that were found for it, so a level may join states on unlike sites. Levels are thermodynamic. Stable charges, structures and unlabelled values are HSE06's. A level at or just beyond an edge is of a localised state, and may lie inside the real gap, above all where HSE06's is too narrow. Another functional's values are for the same charges, from its own valence band, and may lie outside its own gap. They're left out where no such state was obtained in it, or its lowest isn't counted. A state isn't counted if a carrier has over 30% of its weight spread on the far half of the atoms, so shallow, hydrogen-like levels are missing, and such a donor or acceptor shows as charged across the gap. Nor is one in which the host breaks down at an extreme charge, by joining its anions with more holes than the parts bring or by further atoms leaving their sites, though most that have a milder charge's shape do count, as do most pairs with v_O at +2. Such states weren't searched in full. A state's energy is its cell's less the perfect cell's, with its electrons exchanged at the valence band's top and no reservoir for its atoms. Its nearest atoms are in Å from its middle. An atom's moment is the spin in its share of the cell, which can be a neighbour's dangling bond's. A small v is a vacancy.", "notes_with_values_in_HSE06_unless_they_name_another_method": ["Some of these results are doubtful; see the notes after them."], "band_gap_eV": {"HSE06": 5.78, "PBE0": 6.54, "r2SCAN": 4.99}, "binding_energies": {"at_fixed_charge": [{"reaction": "Si_N(+1) + H_i(+1) → Si_N–H_i(+2)", "binding_eV": {"HSE06": -0.67, "PBE0": -0.67, "r2SCAN": -0.66, "r2SCAN_in_the_large_cell": -0.63}}, {"reaction": "Si_N(-1) + H_i(+1) → Si_N–H_i(0)", "binding_eV": {"HSE06": 2.24, "PBE0": 2.26, "r2SCAN": 2.31, "r2SCAN_in_the_large_cell": 2.28}}, {"reaction": "Si_N(-1) + H_i(-1) → Si_N–H_i(-2)", "binding_eV": {"HSE06": -0.07, "PBE0": -0.07, "r2SCAN": -0.06, "r2SCAN_in_the_large_cell": -0.1}}], "by_fermi_level_in_HSE06": [{"fermi_level": "the valence band's top", "reaction": "Si_N(+2) + H_i(+1) + e⁻ → Si_N–H_i(+2)", "binding_eV": {"HSE06": -0.89}}, {"fermi_level": "mid-gap", "reaction": "Si_N(+1) + H_i(+1) + 2 e⁻ → Si_N–H_i(0)", "binding_eV": {"HSE06": 1.55}}, {"fermi_level": "the conduction band's bottom", "reaction": "Si_N(-1) + H_i(-1) → Si_N–H_i(-2)", "binding_eV": {"HSE06": -0.07}}], "between_neutral_defects_in_HSE06": {"binding_eV": {"HSE06": 3.41}, "with_their_carriers_in_the_crystal": []}}, "stable_charges_in_HSE06": [2, 0, -2], "charge_transition_levels": [{"transition": "(+2/0)", "above_valence_band_eV": {"HSE06": 1.78, "PBE0": 2.15, "r2SCAN": 1.08, "r2SCAN_in_the_large_cell": 1.12}, "below_conduction_band_in_HSE06_eV": 4.0}, {"transition": "(0/-2)", "above_valence_band_eV": {"HSE06": 4.49, "PBE0": 4.88, "r2SCAN": 3.86, "r2SCAN_in_the_large_cell": 3.88}, "below_conduction_band_in_HSE06_eV": 1.29}], "levels_of_metastable_charges_between": [{"transition": "(+2/+1)", "above_valence_band_eV": {"HSE06": 2.17, "r2SCAN": 1.34}, "below_conduction_band_in_HSE06_eV": 3.6}, {"transition": "(+1/0)", "above_valence_band_eV": {"HSE06": 1.38, "r2SCAN": 0.82}, "below_conduction_band_in_HSE06_eV": 4.4}, {"transition": "(0/-1)", "above_valence_band_eV": {"HSE06": 4.98, "r2SCAN": 4.26}, "below_conduction_band_in_HSE06_eV": 0.8}, {"transition": "(-1/-2)", "above_valence_band_eV": {"HSE06": 3.99, "r2SCAN": 3.46}, "below_conduction_band_in_HSE06_eV": 1.78}], "parts_alone": {"Si_N": {"stable_charges_in_HSE06": [2, 1, -1], "charge_transition_levels": [{"transition": "(+2/+1)", "above_valence_band_eV": {"HSE06": 0.22, "PBE0": 0.59, "r2SCAN": -0.24, "r2SCAN_in_the_large_cell": -0.23}, "below_conduction_band_in_HSE06_eV": 5.55}, {"transition": "(+1/-1)", "above_valence_band_eV": {"HSE06": 3.23, "PBE0": 3.62, "r2SCAN": 2.57, "r2SCAN_in_the_large_cell": 2.58}, "below_conduction_band_in_HSE06_eV": 2.54}], "levels_of_metastable_charges_between": [{"transition": "(+1/0)", "above_valence_band_eV": {"HSE06": 3.68, "PBE0": 4.06, "r2SCAN": 2.96, "r2SCAN_in_the_large_cell": 2.99}, "below_conduction_band_in_HSE06_eV": 2.1}, {"transition": "(0/-1)", "above_valence_band_eV": {"HSE06": 2.79, "PBE0": 3.18, "r2SCAN": 2.18, "r2SCAN_in_the_large_cell": 2.16}, "below_conduction_band_in_HSE06_eV": 2.99}]}, "H_i": {"stable_charges_in_HSE06": [1, -1], "charge_transition_levels": [{"transition": "(+1/-1)", "above_valence_band_eV": {"HSE06": 3.33, "PBE0": 3.71, "r2SCAN": 2.68, "r2SCAN_in_the_large_cell": 2.68}, "below_conduction_band_in_HSE06_eV": 2.45}], "levels_of_metastable_charges_between": [{"transition": "(+1/0)", "above_valence_band_eV": {"HSE06": 3.96, "r2SCAN": 3.14}, "below_conduction_band_in_HSE06_eV": 1.82}, {"transition": "(0/-1)", "above_valence_band_eV": {"HSE06": 2.7, "r2SCAN": 2.21}, "below_conduction_band_in_HSE06_eV": 3.08}]}}, "states": [{"method": "HSE06", "charge": 5, "stable_for_fermi_levels_eV": null, "net_spin_μB": 1, "structure": "One Si lies between the sites, with 4 N at 1.65 to 1.79 Å and 2 Si at 2.40 to 2.43 Å. One Si lies between the sites, with 1 H at 1.44 Å, 3 N at 1.71 to 1.88 Å and 1 Si at 2.40 Å. One H lies between the sites, with 1 Si at 1.44 Å. A 3-fold site of N is empty, 5.17 Å from the Si, 3.14 Å from the Si and 2.69 Å from the H. A 4-fold site of Si is empty, 1.11 Å from the Si, 1.57 Å from the Si and 3.01 Å from the H. The two empty sites are 4.15 Å apart. Of the host's other atoms, these have drawn together: N–Si from 3.11 to 1.90 Å and Si–Si from 3.00 to 2.51 Å. Its largest moments, in μB, are 0.32 on Si and 0.27 on Si.", "energy_eV": {"HSE06": -263.673}, "of_which_Kumagai_Oba_correction_eV": 5.365}, {"method": "HSE06", "charge": 4, "stable_for_fermi_levels_eV": null, "net_spin_μB": 0, "structure": "One Si lies between the sites, with 4 N at 1.65 to 1.78 Å and 2 Si at 2.39 to 2.42 Å. One Si lies between the sites, with 1 H at 1.45 Å, 3 N at 1.68 to 1.84 Å and 1 Si at 2.39 Å. One H lies between the sites, with 1 Si at 1.45 Å. A 4-fold site of Si is empty, 1.11 Å from the Si, 1.53 Å from the Si and 2.95 Å from the H. A 3-fold site of N is empty, 3.35 Å from the Si, 2.50 Å from the Si and 2.12 Å from the H. The two empty sites are 3.30 Å apart. Of the host's other atoms, these have drawn together: Si–N from 3.11 to 1.91 Å and Si–Si from 3.00 to 2.51 Å.", "energy_eV": {"HSE06": -264.854}, "of_which_Kumagai_Oba_correction_eV": 3.508}, {"method": "HSE06", "charge": 3, "stable_for_fermi_levels_eV": null, "net_spin_μB": 1, "structure": "One Si lies 0.68 Å from a 3-fold site of N, with 1 N at 1.85 Å, 3 Si at 2.22 to 2.35 Å and 1 H at 2.31 Å. One H lies between the sites, with 1 N at 1.03 Å. Those two atoms are 2.31 Å apart. Its largest moments, in μB, are 0.32 on Si and 0.15 on Si.", "energy_eV": {"HSE06": -264.679}, "of_which_Kumagai_Oba_correction_eV": 2.114}, {"method": "HSE06", "charge": 2, "stable_for_fermi_levels_eV": [0.0, 1.78], "net_spin_μB": 0, "structure": "One Si lies 0.63 Å from a 3-fold site of N, with 1 N at 1.89 Å, 3 Si at 2.20 Å and 1 H at 2.25 Å. One H lies between the sites, with 1 N at 1.03 Å. Those two atoms are 2.25 Å apart.", "energy_eV": {"HSE06": -264.915}, "of_which_Kumagai_Oba_correction_eV": 0.997, "nearest_atoms": ["Si 0.01 0.00 1.12", "H -0.01 0.00 -1.12", "N 0.00 0.00 -2.15", "N 0.01 0.00 3.01", "Si 1.93 0.89 0.54", "Si -0.19 -2.11 0.54", "Si -1.72 1.22 0.54", "Si -1.50 1.10 -2.39", "Si -0.20 -1.85 -2.39", "Si 1.71 0.75 -2.39"], "next_state_found": {"method": "HSE06", "higher_by_eV": {"HSE06": 0.21}, "net_spin_μB": 0, "structure": "One Si lies 0.59 Å from a 3-fold site of N, with 1 N at 1.91 Å, 3 Si at 2.18 to 2.19 Å and 1 H at 2.45 Å. One H lies between the sites, with 1 N at 1.03 Å. Those two atoms are 2.45 Å apart."}}, {"method": "HSE06", "charge": 1, "stable_for_fermi_levels_eV": null, "net_spin_μB": 1, "structure": "One Si lies 0.71 Å from a 3-fold site of N, with 1 H at 1.47 Å, 3 Si at 2.19 to 2.36 Å and 2 N at 2.57 Å. One H lies between the sites, with 1 Si at 1.47 Å. Those two atoms are 1.47 Å apart. Of the host's other atoms, these have drawn together: Si–N from 3.11 to 1.97 Å. Its largest moments, in μB, are 0.37 on Si and 0.13 on Si.", "energy_eV": {"HSE06": -262.742}, "of_which_Kumagai_Oba_correction_eV": 0.287}, {"method": "HSE06", "charge": 0, "stable_for_fermi_levels_eV": [1.78, 4.49], "net_spin_μB": 0, "structure": "One Si lies 0.58 Å from a 3-fold site of N, with 1 H at 1.48 Å and 3 Si at 2.13 to 2.14 Å. One H lies between the sites, with 1 Si at 1.48 Å. Those two atoms are 1.48 Å apart.", "energy_eV": {"HSE06": -261.364}, "of_which_Kumagai_Oba_correction_eV": 0, "nearest_atoms": ["Si -0.74 -0.01 0.00", "H 0.74 0.01 0.00", "Si -1.16 -2.09 0.00", "Si -1.33 1.22 -1.66", "Si -1.33 1.22 1.66"]}, {"method": "HSE06", "charge": -1, "stable_for_fermi_levels_eV": null, "net_spin_μB": 1, "structure": "One Si lies between the sites, with 1 H at 1.57 Å, 3 Si at 2.14 to 2.22 Å and 1 N at 2.74 Å. One H lies between the sites, with 1 Si at 1.57 Å. A 3-fold site of N is empty, 1.10 Å from the Si and 2.53 Å from the H. Those two atoms are 1.57 Å apart. Its largest moments, in μB, are 0.25 on Si, 0.21 on H and 0.20 on Si.", "energy_eV": {"HSE06": -256.384}, "of_which_Kumagai_Oba_correction_eV": 0.127}, {"method": "HSE06", "charge": -2, "stable_for_fermi_levels_eV": [4.49, 5.78], "net_spin_μB": 0, "structure": "One Si lies between the sites, with 4 Si at 2.15 to 2.76 Å, 1 H at 2.72 Å and 1 N at 2.79 Å. One H lies between the sites, with 1 Si at 1.56 Å. A 3-fold site of N is empty, 1.26 Å from the Si and 1.47 Å from the H. Those two atoms are 2.72 Å apart.", "energy_eV": {"HSE06": -252.39}, "of_which_Kumagai_Oba_correction_eV": 0.629, "nearest_atoms": ["Si 1.33 -0.02 0.00", "H -1.40 -0.06 0.00", "Si -2.55 -1.10 0.00", "Si 0.12 1.06 -1.49", "Si 0.12 1.06 1.49", "Si 0.27 -1.90 0.00", "N -2.97 -0.34 -1.56", "N -2.96 -0.34 1.56", "N -1.36 -2.39 0.00"], "next_state_found": {"method": "HSE06", "higher_by_eV": {"HSE06": 0.05}, "net_spin_μB": 0, "structure": "One Si lies between the sites, with 3 Si at 2.13 to 2.17 Å. One H lies between the sites, with 2 Si at 1.63 to 1.64 Å. A 3-fold site of N is empty, 1.05 Å from the Si and 2.17 Å from the H. Those two atoms are 3.19 Å apart."}}], "search": {"charges_tried": [-6, -5, -4, -3, -2, -1, 0, 1, 2, 3, 4, 5, 6], "r2SCAN_relaxations_in_the_small_cell": 813, "r2SCAN_relaxations_in_the_main_cell": 101, "HSE06_relaxations": 53}, "host_crystal": {"lattice": "relaxed in r²SCAN", "primitive_cell_Å": ["0.0000 0.0000 -2.9056", "3.8027 -6.5865 0.0000", "-7.6055 0.0000 0.0000"], "atoms_Å": ["Si -4.0126 -3.9121 -2.1792", "Si 0.2099 -2.6744 -0.7264", "Si 1.3817 -5.4311 -0.7264", "Si -5.1844 -1.1554 -2.1792", "Si -2.2112 -1.5190 -2.1792", "Si -1.5916 -5.0676 -0.7264", "N -3.8027 -2.1955 -2.1792", "N 0.0000 -4.3910 -0.7264", "N -2.4278 -4.6168 -2.1792", "N -1.3750 -1.9697 -0.7264", "N -4.8211 -4.4109 -0.7264", "N 1.0184 -2.1756 -2.1792", "N 1.4094 -6.3806 -2.1792", "N -5.2121 -0.2059 -0.7264"], "static_permittivity_in_r2SCAN_xx_yy_zz": [7.7, 7.7, 7.7], "supercells": {"small": {"atoms": 84, "nearest_image_Å": 9.6}, "main": {"atoms": 168, "nearest_image_Å": 13.2, "matrix": [[0, 2, 1], [0, 1, -1], [-4, -1, 0]], "k_point": [0.105, -0.188, -0.292]}, "large": {"atoms": 336, "nearest_image_Å": 16.3}}}, "notes_on_the_results": {"notes_with_values_in_HSE06_unless_they_name_another_method": ["As the cell gives it, Si_N–H_i would also take the charge -4 within 0.3 eV of the conduction band. That isn't counted, as those electrons may be the host's own, and so may those of any level as near to that band.", "Si_N–H_i(+4) has a state in which atoms of the host have joined or left their sites to take the further holes, which isn't counted. It would lie under the less positive charges for a Fermi level below 0.03 eV.", "As the cell gives it, Si_N would also take the charge -3 within 0.3 eV of the conduction band. That isn't counted, as those electrons may be the host's own, and so may those of any level as near to that band.", "Si_N(-5) has a state in which atoms of the host have left their sites to take the further electrons, which isn't counted. It would lie under the more positive charges for a Fermi level above 5.75 eV.", "Si_N(+3) has a state in which atoms of the host have joined or left their sites to take the further holes, which isn't counted. It would lie under the less positive charges for a Fermi level below 0.23 eV."]}, "run_times": ["search of many r²SCAN relaxations, four at a time, in the small cell, 17 runs (84 to 85 atoms): 503 to 1,759 s each on 16 vCPUs (AMD EPYC).", "r²SCAN relaxation, in the main cell, 102 runs: 37 to 284 s each on 8 vCPUs (AMD EPYC, Intel Xeon).", "HSE06 band edges, in the primitive cell (14 atoms): 13 s on 32 vCPUs (AMD EPYC).", "r²SCAN band edges, in the primitive cell, 2 runs (14 atoms): 4 to 16 s each on 32 vCPUs (AMD EPYC).", "HSE06 relaxation, in the main cell, 54 runs: 5 to 15 s each on one H100.", "HSE06 relaxation, in the main cell, which ended unfinished: 15 s on one H100.", "r²SCAN relaxation, in the large cell: 35 s on 32 vCPUs (AMD EPYC).", "r²SCAN relaxation, in the large cell, 5 runs: 5 to 7 s each on one H100.", "PBE0 relaxation, in the main cell, 6 runs: 5 to 6 s each on one H100.", "PBE0 band edges, in the primitive cell (14 atoms): 11 s on 32 vCPUs (AMD EPYC)."]}